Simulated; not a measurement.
{"formula": "C21H17N", "space_group": "P-1", "property": "effective masses", "method": {"name": "r²SCAN+rVV10 without spin–orbit coupling or phonons, as the bare bands' conductivity masses, averaged over each edge's carriers at 300 K", "program": "The DFT code and BoltzTraP2 26.3.1"}, "notes": ["A carrier's mass is the harmonic mean over directions.", "The distance to the next band is the least at one k-point, among the states within 0.1 eV of the edge.", "A density-of-states mass gives the effective density of states at 300 K, and can lie under the conductivity mass where a band isn't parabolic.", "Values are capped at 50 mₑ. A heavier mass is only rough, and the interpolation's noise can make it far too light.", "Coordinates of k are in the reciprocal axes of the conventional cell.", "The remaining notes are on the crystal's structure and ground state.", "In a crystal of molecules, the gap in r²SCAN+rVV10 was typically 35 to 45% narrower than by G₀W₀ in our tests."], "structure": {"cell": {"a": 8.391, "b": 8.765, "c": 10.205, "alpha": 79.03, "beta": 79.49, "gamma": 89.39}, "sites": [["C", "2i", 0.0094, 0.2361, 0.4879], ["C", "2i", 0.0269, 0.7378, 0.6436], ["C", "2i", 0.0818, 0.365, 0.2415], ["C", "2i", 0.0909, 0.8628, 0.4076], ["C", "2i", 0.1569, 0.3103, 0.5153], ["C", "2i", 0.1616, 0.814, 0.6655], ["C", "2i", 0.2005, 0.9283, 0.0258], ["C", "2i", 0.2045, 0.7678, 0.0704], ["C", "2i", 0.2282, 0.9349, 0.4299], ["C", "2i", 0.2623, 0.9119, 0.5607], ["C", "2i", 0.2596, 0.2911, 0.8726], ["C", "2i", 0.3116, 0.434, 0.7905], ["C", "2i", 0.3205, 0.9984, 0.9201], ["C", "2i", 0.3261, 0.6798, 0.0108], ["C", "2i", 0.3474, 0.1607, 0.8505], ["C", "2i", 0.4472, 0.9866, 0.2498], ["C", "2i", 0.4435, 0.9097, 0.8606], ["C", "2i", 0.4473, 0.7507, 0.9048], ["C", "2i", 0.4492, 0.4462, 0.6892], ["C", "2i", 0.4618, 0.6848, 0.3333], ["C", "2i", 0.4865, 0.1719, 0.7476], ["H", "2i", 0.0265, 0.3908, 0.151], ["H", "2i", 0.0609, 0.8866, 0.3069], ["H", "2i", 0.1105, 0.4749, 0.2688], ["H", "2i", 0.1061, 0.9961, 0.0736], ["H", "2i", 0.1121, 0.7109, 0.1533], ["H", "2i", 0.1503, 0.4374, 0.4971], ["H", "2i", 0.1723, 0.2705, 0.6199], ["H", "2i", 0.1527, 0.2822, 0.9518], ["H", "2i", 0.1969, 0.3081, 0.2154], ["H", "2i", 0.1883, 0.7975, 0.7674], ["H", "2i", 0.2656, 0.2813, 0.4483], ["H", "2i", 0.2444, 0.5374, 0.8046], ["H", "2i", 0.3265, 0.5553, 0.0473], ["H", "2i", 0.3667, 0.9705, 0.5792], ["H", "2i", 0.3552, 0.6738, 0.4124], ["H", "2i", 0.4589, 0.3171, 0.1434], ["H", "2i", 0.4868, 0.5589, 0.6265], ["N", "2i", 0.3258, 0.037, 0.3233]], "relaxed_in": "r²SCAN+rVV10", "starting_structure": "a measured one from the Crystallography Open Database"}, "values": {"electron_mass_mₑ": 8.0, "electron_masses_by_direction_mₑ": {"along b": 2.9, "at 7° from the normal to the ab plane": 48, "at 3° from the normal to the bc plane": "over 50"}, "electron_density_of_states_mass_mₑ": 10, "effective_density_of_conduction_states_at_300_K_per_cm3": 8e+20, "conduction_bottom_at": "Γ", "distance_to_the_next_conduction_band_eV": 0.0, "hole_mass_mₑ": 36, "hole_masses_by_direction_mₑ": {"at 3° from b": 14, "at 4° from a": "over 50", "at 3° from the normal to the ab plane": "over 50"}, "hole_density_of_states_mass_mₑ": 14, "effective_density_of_valence_states_at_300_K_per_cm3": 1.3e+21, "valence_top_at": "zone-boundary point k = (0.5, 0, 0.5)", "distance_to_the_next_valence_band_eV": 0.18}, "ground_state": {"method": "r²SCAN+rVV10", "program": "dft", "energy_above_hull_meV_per_atom": 158, "magnetic_order": "none"}, "notes_on_the_results": {"notes": ["The conduction band comes within 0.02 eV of its bottom at the zone-boundary point k = (0, 0, 0.5) too.", "Electrons, whose edge lies at Γ: 2.88 mₑ along b, 48.5 at 7° from the normal to the ab plane and 120 at 3° from the normal to the bc plane, with a harmonic mean of 7.98. Their band comes within 0.02 eV of that edge at the zone-boundary point k = (0, 0, 0.5), where the gap counts as direct. Their density-of-states mass, with all bands and valleys, is 10.0 mₑ. At the edge's own wavevector, the next band lies 0.05 eV higher. Among the states within 0.1 eV of the edge, that vertical distance falls to zero.", "The valence band comes within 0.02 eV of its top at the zone-boundary point k = (0, 0, 0.5) too.", "Holes, whose edge lies at the zone-boundary point k = (0.5, 0, 0.5): 14.2 mₑ at 3° from b, 86 at 4° from a and 620 at 3° from the normal to the ab plane, with a harmonic mean of 35.8. Their band comes within 0.02 eV of that edge at the zone-boundary point k = (0, 0, 0.5), where the gap counts as direct. Their density-of-states mass, with all bands and valleys, is 14.0 mₑ. At the edge's own wavevector, the next band lies 0.28 eV lower. Among the states within 0.1 eV of the edge, that vertical distance falls to about 0.18 eV."], "on_the_method": {"known_error": "We have no test on crystals of molecules or on bands as narrow as its electrons' and holes', whose masses depend strongly on the functional, and whose real carriers often hop as small polarons."}}, "run_times": {"this_property": ["r²SCAN+rVV10 single point with band energies, 6 runs (78 atoms, 18 k-points): from 6 s (bands at 2 k-points) to 64 s (bands at 290 k-points) on 16 vCPUs, summing to 3.6 min.", "BoltzTraP2, band interpolation and Boltzmann transport (78 atoms, 4 bands, 310 irreducible k-points): 4 s on 4 vCPUs (AMD EPYC).", "Together these used 58 vCPU-minutes."]}}